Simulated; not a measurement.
{"formula": "C15H16O4S", "space_group": "P-1", "property": "orbital make-up of the electronic states", "method": {"name": "r²SCAN+rVV10, with Löwdin's projections of the states", "program": "our DFT code", "known_error": "In our tests on 61 crystals, our DFT code and VASP agreed within 0.05 eV on a centre and 1 point on a share nine times in ten, but another choice of orbitals often changes a share by 10 to 60% of itself, and typically moves a centre by 0.1 eV, or by 0.3 for an early metal's d and 0.7 for a metal's p."}, "notes": ["Our DFT code projects the states on free atoms' orbitals, made orthogonal by Löwdin's method, and our own script averages over energy, so counts and shares are approximate.", "A shell's centre is the mean energy of the middle 80% of its filled states, over all its element's atoms, and its marks are the means around their 10% and 90% points. Its count includes its share of the bonds, so a formally empty shell has one too.", "Energies are from the valence-band top, and states are counted down to −12 eV. A shell may have gaps between its marks, so its centre is a mean and needn't be a level. Weight in a distant band can pull a mark far out, and the centre too.", "The shares of the highest filled and the lowest empty state are means over any states that are degenerate with them. Those within 0.3 eV can differ, since a flatter band nearby can outweigh that state.", "The rest of the states lies in shells that aren't named, such as most elements' outer s, or in no orbital, as between the atoms.", "The remaining notes are on the crystal's structure and ground state.", "In a crystal of molecules, the gap in r²SCAN+rVV10 was typically 35 to 45% narrower than by G₀W₀ in our tests."], "caution": "Some of these results are doubtful; see the notes after them.", "structure": {"cell": {"a": 7.684, "b": 8.634, "c": 10.664, "alpha": 94.23, "beta": 96.93, "gamma": 108.01}, "sites": [["C", "2i", 0.0221, 0.2777, 0.0789], ["C", "2i", 0.0553, 0.5964, 0.7343], ["C", "2i", 0.0601, 0.3341, 0.2086], ["C", "2i", 0.1365, 0.7091, 0.9928], ["C", "2i", 0.1334, -0.0132, 0.3534], ["C", "2i", 0.1513, 0.2089, 0.017], ["C", "2i", 0.2105, 0.5823, 0.8087], ["C", "2i", 0.231, 0.8988, 0.4383], ["C", "2i", 0.2534, 0.6394, 0.9379], ["C", "2i", 0.2585, 0.7549, 0.3904], ["C", "2i", 0.2964, 0.961, 0.5655], ["C", "2i", 0.3464, 0.6715, 0.4688], ["C", "2i", 0.3866, 0.8796, 0.6451], ["C", "2i", 0.408, 0.7334, 0.595], ["C", "2i", 0.403, 0.0607, 0.826], ["H", "2i", 0.0248, 0.5523, 0.6338], ["H", "2i", -0.0012, 0.9028, 0.3077], ["H", "2i", 0.0767, 0.1177, -0.0636], ["H", "2i", 0.111, 0.0901, 0.4064], ["H", "2i", 0.1681, 0.7536, 0.0935], ["H", "2i", 0.2554, 0.3066, 0.9814], ["H", "2i", 0.1824, 0.3241, 0.2651], ["H", "2i", 0.2084, 0.7055, 0.2916], ["H", "2i", 0.214, 0.0331, 0.2784], ["H", "2i", 0.2264, 0.1535, 0.084], ["H", "2i", 0.2524, 0.0292, 0.8111], ["H", "2i", 0.279, 0.0751, 0.6012], ["H", "2i", 0.3654, 0.5576, 0.434], ["H", "2i", 0.3743, 0.627, 0.9942], ["H", "2i", 0.4648, 0.1755, 0.7877], ["H", "2i", 0.4535, 0.0735, 0.9273], ["O", "2i", 0.2527, 0.3773, 0.6329], ["O", "2i", 0.4554, 0.9304, 0.7693], ["O", "2i", 0.4842, 0.4598, 0.83], ["O", "2i", 0.4941, 0.6511, 0.678], ["S", "2i", 0.3586, 0.4985, 0.7363]], "relaxed_in": "r²SCAN+rVV10", "starting_structure": "a measured one from the Crystallography Open Database"}, "values": {"filled_shells": {"C 2p": {"electrons_per_atom": 2.8, "centre_eV": -4.93, "lower_mark_eV": -9.2, "upper_mark_eV": -1.3}, "H 1s": {"electrons_per_atom": 0.7, "centre_eV": -5.5, "lower_mark_eV": -9.7, "upper_mark_eV": -3.1}, "O 2p": {"electrons_per_atom": 4.5, "centre_eV": -4.52, "lower_mark_eV": -8.2, "upper_mark_eV": -2.3}, "S 3p": {"electrons_per_atom": 1.4, "centre_eV": -7.66, "lower_mark_eV": -10.6, "upper_mark_eV": -4.3}}, "shares_within_0.3_eV_of_the_valence_band_top_percent": {"C 2p": 72, "O 2p": 23, "H 1s": 3, "the rest": 2}, "shares_within_0.3_eV_of_the_conduction_band_bottom_percent": {"C 2p": 75, "O 2p": 7, "S 3p": 7, "H 1s": 4, "the rest": 7}, "shares_of_the_highest_filled_state_percent": {"C 2p": 73, "O 2p": 22, "H 1s": 3, "the rest": 2}, "shares_of_the_lowest_empty_state_percent": {"C 2p": 75, "O 2p": 7, "S 3p": 7, "H 1s": 4, "the rest": 7}}, "ground_state": {"method": "r²SCAN+rVV10", "program": "our DFT code", "energy_above_hull_meV_per_atom": 205, "magnetic_order": "none"}, "notes_on_the_results": {"notes": ["What a shell has below the lowest energy that is counted, as in the 2s bands of N, O and F, is left out, so its count can be short. That limit may run through a band here, so the marks and centres of S 3p may depend on it.", "The remaining notes are on the crystal's structure and ground state.", "Its volume ends 9% smaller than in the measured structure from which it began. The calculation leaves out thermal and zero-point expansion."]}, "run_times": {"this_property": ["Our DFT code, r²SCAN+rVV10 single point with density of states (72 atoms, 36 k-points, 336-point k-mesh for the density of states): 3.2 min on 16 vCPUs (AMD EPYC)."]}}